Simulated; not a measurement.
{"formula": "La12YIn3", "space_group": "P4/mmm", "property": "magnetic ground state among collinear orders", "method": {"name": "r²SCAN", "program": "dft", "known_error": "On metals with no moment on V to Ni or in an f shell in our tests, it told rightly whether a magnet has a net moment or is an antiferromagnet in 4 of 7, gave moments to 7 of 18 that have no magnetic order, and made weak magnets' moments several times too large. Its competing phases and elements may have used any of our builds. Put on one zero, their energies agreed within 0.13 meV per atom in nine of ten, but about one magnetic run in fifty ended in another state."}, "notes": ["The moments are spins alone, and a site's is that within a sphere whose radius is about 0.4 of its atom's shortest bond.", "A label such as La2 counts that element's sites, in the structure's order.", "The polarisation is averaged over about 0.1 eV.", "r²SCAN can give a metal moments that are too large, or that the real one lacks, and can choose the wrong order."], "caution": "Some of these results are doubtful; see the notes after them.", "structure": {"cell": {"a": 5.127, "c": 20.628}, "sites": [["La", "1a", 0, 0, 0], ["La", "1b", 0, 0, 0.5], ["La", "2g", 0, 0, 0.2548], ["La", "4i", 0, 0.5, 0.132], ["La", "4i", 0, 0.5, 0.3775], ["Y", "1c", 0.5, 0.5, 0], ["In", "1d", 0.5, 0.5, 0.5], ["In", "2h", 0.5, 0.5, 0.2563]], "relaxed_in": "r²SCAN", "starting_structure": "a calculated one from the Alexandria database"}, "values": {"magnetic_order": "ferrimagnetic", "kind_of_order_is_decided_in_this_method": true, "net_moment_μB_per_formula_unit": 0.52, "magnetisation_T": 0.011, "site_moments_μB": {"La2": [0.21, 0.12], "La3": [0.23, -0.27], "La5": 0.06}, "spin_polarisation_at_fermi_level_percent": 5, "list_of_orders": [{"order": "spins opposed in half of the La2–La3 pairs at 5.07 Å and all of the La3–La3 pairs at 5.10 Å", "energy_meV_per_magnetic_atom": -39}, {"order": "parallel spins on La2 with La3 opposed (0.2 μB on only 1/3 of the La)", "energy_meV_per_magnetic_atom": 0}, {"order": "no moments", "energy_meV_per_magnetic_atom": 2.0}]}, "ground_state": {"method": "r²SCAN", "program": "dft", "energy_above_hull_meV_per_atom": 18}, "notes_on_the_results": {"notes": ["By their coarse meshes of k-points, the list's energies can be several meV off.", "Spins are parallel out to 5.06 Å, and opposed in all of the La3–La3 pairs at 5.13 Å and in all of the La2–La3 pairs at 7.20 Å.", "This is the lowest state found from seven collinear starts. The list's distances and energies, per magnetic atom, are from rougher runs with fewer k-points, on the structure relaxed from parallel spins. The order that ends lowest has none of La2–La3 at 5.07 Å and all of La3–La3 at 5.10 Å opposed. With the two compared states relaxed and with the full k-points, this state lies 37 meV per magnetic atom below the state whose large La spins are parallel. The atoms that count as magnetic here are 21% of the La."]}}